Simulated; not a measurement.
{"series": "Scattering at the faces of Mo (bcc), with one adsorbed F in the cell", "what_changes": "the face", "about": "These values are gathered from the members' own records, and the series may have further members that aren't given here. A pair of members is compared in the methods that have both. The methods disagree on it if two put it in opposite orders, each by more than any stated margin, and it's otherwise too close to tell if one is within that margin. Signs are counted likewise. A percentage is null where the mean size is within the margin. Agreement between methods doesn't show that they're right.", "quantities": [{"quantity": "the defect's cross-section, in Å²", "methods_and_checks": ["Plane-wave PAW DFT in the DFT code gave the probabilities with which the face reflects each Bloch state at the Fermi level of a half-infinite crystal into each other one. Boltzmann's equation then gave what that costs a current along the face, with the crystal's own band velocities and one mean free path for all states. Nothing is fitted. Structures were relaxed in r²SCAN (with rVV10 under a sheet), in cells about 1 nm wide, but for steps and ordered layers. A learned potential first relaxed any defects and roughness, and annealed or melted any cover that was laid at random, which may have ordered. All methods share those structures. Faces and their endings were chosen by their geometry, and not by their energies. drift_lost is 0 for a face that keeps every electron's velocity along it, and 1 for a diffuse one, and it passes 1 where electrons are turned back. One minus it is the specularity that gives a thick film the same resistivity under Fuchs' boundary condition on this crystal's own Fermi surface. That isn't the one that the free-electron formula would fit, nor the share that keeps its wavevector. The added resistivity times the thickness is for one such face on a film that is much thicker than the mean free path, and doesn't depend on that path. Both are means over the current's directions in the face, unless one is named. A point defect's cross-section is the rise in drift_lost over the flat bare face's, times the area for each defect. The atoms are frozen. Left out are roughness on scales beyond the cell, any conduction by surface states or by a covering layer itself, collisions while an electron lingers at the face, and a thin film's own quantised bands. This method missed its lab check. The main method differed from 14 measured rises in resistivity of thin single-crystal films, of 6 elemental metals, by a factor of 1.8 on average (all too low), with a guessed roughness or cover and the other face diffuse. In the one magnet it was over fourfold too low. It differed from 12 measured effects of covering or roughening a face by a factor of 2.0 on average, and on differences between one metal's covers did hardly better than predicting none. Nearly all of those measurements are from one laboratory. No compound has a firm check. Earlier calculations of scattering at faces missed too. For adsorbates in eight small cells, a cutoff of 570 eV, a thicker slab and a denser self-consistent mesh each moved drift_lost by at most 1.5%, four times the summed k-points by at most 3% (but one bare face's by 7%), and a deeper and finer relaxation by at most 6%. Cells 1.5 times as wide moved it by at most 3% for four rough faces and by +13% for an oxidised one, and raised four lone adsorbates' cross-sections by 0 to 23%. A smearing of 0.2 eV can itself change a face's reflections. Quantum wave packets, in tight-binding models fitted to DFT, were run on wide unrelaxed films 4 to 10 nm thick, with a lifetime of 15 fs. Their rise over the bulk's resistivity was the following multiple of this model's for the same finite film: 1.07 to 1.4 for rough Cu(111) and Cu(100), 1.4 to 1.6 for rough Rh(111), 1.6 to 2.4 for rough Mo(100), 0.8 to 0.9 for flat Cu(111), 1.2 to 1.3 for flat Rh(111), and 1.6 to 1.9 for flat Mo(100). On flat Cu(100) they gave a rise of 2 to 4%, where this model gives under 0.5%."], "members": [{"member": "Mo(110)", "note": "It has one in each 112 Å².", "r²SCAN": 18.5, "PBEsol": 18.8, "LAK": 18.8}, {"member": "Mo(100)", "note": "It has one in each 159 Å². In this cell the flat bare face is reconstructed, with its outermost atoms 0.25 Å rms off the crystal's period. It may differ in another cell or when warm.", "r²SCAN": 6.5, "PBEsol": 6.2, "LAK": 5.6}, {"member": "Mo(211)", "note": "It has one in each 146 Å².", "r²SCAN": 12.4, "PBEsol": 11.4, "LAK": 13.9}, {"member": "Mo(111)", "note": "It has one in each 155 Å².", "r²SCAN": 0.3, "PBEsol": 1.9, "LAK": -0.3}], "agreement": {"margin": 1.5, "all methods": {"on_each_member's_sign": {"agree": 3, "disagree": 0, "too_close_to_tell": 1}, "on_each_pair's_order": {"agree": 6, "disagree": 0}}, "PBEsol against r²SCAN": {"on_each_member's_sign": {"agree": 3, "disagree": 0, "too_close_to_tell": 1}, "on_each_pair's_order": {"agree": 6, "disagree": 0}, "mean_difference": 0.15, "mean_absolute_difference_as_percent_of_the_mean_size": 8.5, "mean_absolute_difference_in_changes_between_members_as_percent_of_their_mean_size": 13.9}, "LAK against r²SCAN": {"on_each_member's_sign": {"agree": 3, "disagree": 0, "too_close_to_tell": 1}, "on_each_pair's_order": {"agree": 6, "disagree": 0}, "mean_difference": 0.075, "mean_absolute_difference_as_percent_of_the_mean_size": 8.8, "mean_absolute_difference_in_changes_between_members_as_percent_of_their_mean_size": 13.4}}}, {"quantity": "the rise in resistivity times thickness for one defect on each nm², in µΩ cm nm", "methods_and_checks": ["Plane-wave PAW DFT in the DFT code gave the probabilities with which the face reflects each Bloch state at the Fermi level of a half-infinite crystal into each other one. Boltzmann's equation then gave what that costs a current along the face, with the crystal's own band velocities and one mean free path for all states. Nothing is fitted. Structures were relaxed in r²SCAN (with rVV10 under a sheet), in cells about 1 nm wide, but for steps and ordered layers. A learned potential first relaxed any defects and roughness, and annealed or melted any cover that was laid at random, which may have ordered. All methods share those structures. Faces and their endings were chosen by their geometry, and not by their energies. drift_lost is 0 for a face that keeps every electron's velocity along it, and 1 for a diffuse one, and it passes 1 where electrons are turned back. One minus it is the specularity that gives a thick film the same resistivity under Fuchs' boundary condition on this crystal's own Fermi surface. That isn't the one that the free-electron formula would fit, nor the share that keeps its wavevector. The added resistivity times the thickness is for one such face on a film that is much thicker than the mean free path, and doesn't depend on that path. Both are means over the current's directions in the face, unless one is named. A point defect's cross-section is the rise in drift_lost over the flat bare face's, times the area for each defect. The atoms are frozen. Left out are roughness on scales beyond the cell, any conduction by surface states or by a covering layer itself, collisions while an electron lingers at the face, and a thin film's own quantised bands. This method missed its lab check. The main method differed from 14 measured rises in resistivity of thin single-crystal films, of 6 elemental metals, by a factor of 1.8 on average (all too low), with a guessed roughness or cover and the other face diffuse. In the one magnet it was over fourfold too low. It differed from 12 measured effects of covering or roughening a face by a factor of 2.0 on average, and on differences between one metal's covers did hardly better than predicting none. Nearly all of those measurements are from one laboratory. No compound has a firm check. Earlier calculations of scattering at faces missed too. For adsorbates in eight small cells, a cutoff of 570 eV, a thicker slab and a denser self-consistent mesh each moved drift_lost by at most 1.5%, four times the summed k-points by at most 3% (but one bare face's by 7%), and a deeper and finer relaxation by at most 6%. Cells 1.5 times as wide moved it by at most 3% for four rough faces and by +13% for an oxidised one, and raised four lone adsorbates' cross-sections by 0 to 23%. A smearing of 0.2 eV can itself change a face's reflections. Quantum wave packets, in tight-binding models fitted to DFT, were run on wide unrelaxed films 4 to 10 nm thick, with a lifetime of 15 fs. Their rise over the bulk's resistivity was the following multiple of this model's for the same finite film: 1.07 to 1.4 for rough Cu(111) and Cu(100), 1.4 to 1.6 for rough Rh(111), 1.6 to 2.4 for rough Mo(100), 0.8 to 0.9 for flat Cu(111), 1.2 to 1.3 for flat Rh(111), and 1.6 to 1.9 for flat Mo(100). On flat Cu(100) they gave a rise of 2 to 4%, where this model gives under 0.5%."], "members": [{"member": "Mo(110)", "note": "It has one in each 112 Å².", "r²SCAN": 1.95, "PBEsol": 1.93, "LAK": 2.05}, {"member": "Mo(100)", "note": "It has one in each 159 Å². In this cell the flat bare face is reconstructed, with its outermost atoms 0.25 Å rms off the crystal's period. It may differ in another cell or when warm.", "r²SCAN": 0.83, "PBEsol": 0.76, "LAK": 0.75}, {"member": "Mo(211)", "note": "It has one in each 146 Å².", "r²SCAN": 1.42, "PBEsol": 1.27, "LAK": 1.64}, {"member": "Mo(111)", "note": "It has one in each 155 Å².", "r²SCAN": 0.04, "PBEsol": 0.21, "LAK": -0.04}], "agreement": {"margin": 0.2, "all methods": {"on_each_member's_sign": {"agree": 3, "disagree": 0, "too_close_to_tell": 1}, "on_each_pair's_order": {"agree": 6, "disagree": 0}}, "PBEsol against r²SCAN": {"on_each_member's_sign": {"agree": 3, "disagree": 0, "too_close_to_tell": 1}, "on_each_pair's_order": {"agree": 6, "disagree": 0}, "mean_difference": -0.0175, "mean_absolute_difference_as_percent_of_the_mean_size": 9.7, "mean_absolute_difference_in_changes_between_members_as_percent_of_their_mean_size": 16.0}, "LAK against r²SCAN": {"on_each_member's_sign": {"agree": 3, "disagree": 0, "too_close_to_tell": 1}, "on_each_pair's_order": {"agree": 6, "disagree": 0}, "mean_difference": 0.04, "mean_absolute_difference_as_percent_of_the_mean_size": 11.3, "mean_absolute_difference_in_changes_between_members_as_percent_of_their_mean_size": 17.1}}}]}